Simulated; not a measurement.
{"formula": "Zr4NbC4", "space_group": "I4/m", "property": "plasma frequency and Fermi velocity", "method": {"name": "r²SCAN", "program": "The DFT code and BoltzTraP2 26.3.1", "known_error": "In our tests on 28 metals, its plasma frequencies missed the measured ones by 13% in the median and were mostly too high, most of all in the magnets Fe and FeSn, at 1.7 and 2.6 times the measured."}, "notes": ["BoltzTraP2 interpolated the bands from 282 irreducible k-points. The sums over the Fermi surface are at 300 K, without spin–orbit coupling. The plasma frequency is Drude's, unscreened. All electrons are taken to have one mean free path λ, which isn't calculated. Correlations that make electrons heavier are left out.", "These are the figures of the magnetic order that is given, and can change much with that order."], "caution": "The crystal's structure or ground state is in some doubt; see the notes after the results.", "values": {"plasma_frequency_eV": 3.67, "rms_fermi_velocity_1e5_m_per_s": 3.85, "resistivity_times_mean_free_path_1e-16_ohm_m2": 15.6, "lowest_plasma_frequency_eV": 3.45, "highest_plasma_frequency_eV": 3.77, "resistivity_times_mean_free_path_along_best_axis_1e-16_ohm_m2": 14.9, "resistivity_times_mean_free_path_along_worst_axis_1e-16_ohm_m2": 16.0, "spin_polarisation_of_current_percent": 4}, "structure": {"cell": {"a": 7.329, "c": 4.724}, "sites": [["Zr", "8h", 0.1912, 0.3913, 0], ["Nb", "2a", 0, 0, 0], ["C", "8h", 0.0943, 0.708, 0]], "relaxed_in": "r²SCAN", "starting_structure": "a calculated one from the Alexandria database"}, "ground_state": {"method": "r²SCAN", "program": "dft", "energy_above_hull_meV_per_atom": 64, "magnetic_order": "ferromagnetic", "kind_of_order_is_decided_in_this_method": false}, "notes_on_the_results": {"notes": ["The plasma frequency is 3.77 eV in the ab plane and 3.45 along c, with a root mean square of 3.67.", "The resistivity times λ is 16.0 × 10⁻¹⁶ Ω m² in the ab plane and 14.9 along c, with a harmonic mean of 15.6.", "The mean plasma frequency is 2.64 eV for the majority spin and 2.54 eV for the minority spin, which add in squares. In these sums the two spins have 0.26 and 0.23 states per eV and atom, with root-mean-square velocities of 3.83 and 3.88 × 10⁵ m/s. With one relaxation time, the current's spin polarisation is 4%, in favour of the majority spin.", "The remaining notes are on the crystal's structure and ground state.", "The magnetic order is undecided, since the lowest states are too close to rank with confidence. DFT often gives a metal weak moments that the real one lacks, so this one's may not be real."]}, "run_times": {"this_property": ["r²SCAN single point with band energies, 3 runs (9 atoms, 768 k-points, spin-polarised): from 16 s (bands at 94 k-points) to 22 s (bands at 320 k-points) on 16 vCPUs (AMD EPYC), summing to 58 s.", "BoltzTraP2, band interpolation and Boltzmann transport, 2 runs (9 atoms, 6 bands): 7 s (94 irreducible k-points) and 7 s (282 irreducible k-points) on 4 vCPUs (Intel Xeon).", "Together these used 16 vCPU-minutes."]}}